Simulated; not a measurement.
{"formula": "Sb2S3", "space_group": "Pnma", "property": "the optical frequencies, with the atoms that move in each", "method": {"name": "lattice dynamics at Γ, starting from the crystal as relaxed in vdW-DF3-opt2", "program": "VASP 6.6.1", "run_in": "vdW-DF3-opt2", "as_run": ["VASP calculated the vibrations at Γ from displacements in vdW-DF3-opt2, for the relaxed crystal."], "in_general": "The harmonic frequencies at the zone centre of the primitive cell are calculated in the ground state's own method and magnetic order, for a metal or an insulator. They leave out the longitudinal shift, anharmonicity and the rest of the zone, so they can't show that a crystal is stable. Against 15 or more crystals' measurements, r²SCAN's and HSE06's highest frequency was typically 2 or 3% off, more if soft. Our DFT code gives the force constants, or VASP the forces on displaced atoms, from which our own scripts take them. The scripts impose the crystal's symmetry and the acoustic sum rule, and find the modes."}, "notes": ["VASP calculated the vibrations at Γ from displacements in vdW-DF3-opt2, for the relaxed crystal."], "values": {"lowest_optical_vibration_at_Γ_in_cm⁻¹": 25, "highest_vibration_at_Γ_without_the_longitudinal_shift_in_cm⁻¹": 319}, "structure": {"cell": {"a": 11.319, "b": 3.868, "c": 11.061}, "sites": [["Sb", "4c", 0.0231, 0.25, 0.1732], ["Sb", "4c", 0.3477, 0.25, 0.9649], ["S", "4c", 0.0502, 0.25, 0.626], ["S", "4c", 0.2096, 0.25, 0.3067], ["S", "4c", 0.3753, 0.25, 0.559]], "relaxed_in": "vdW-DF3-opt2", "starting_structure": "a measured one from the Crystallography Open Database"}, "notes_on_the_results": {"notes": ["Optical vibrations at Γ in cm⁻¹, each with the element that has the largest share of its kinetic energy: 25 (81% Sb), 34 (81% Sb), 41 (97% Sb), 44 (97% Sb), 46 (87% Sb), 49 (75% Sb), 51 (90% Sb), 54 (91% Sb), 56 (91% Sb), 63 (91% Sb), 63 (90% Sb), 66 (76% Sb), 73 (84% Sb), 74 (80% Sb), 76 (56% Sb), 82 (55% Sb), 93 (79% Sb), 100 (84% Sb), 111 (72% S), 111 (82% Sb), 119 (90% Sb), 122 (53% S), 124 (82% S), 126 (84% Sb), 128 (67% S), 159 (97% S), 160 (97% S), 179 (99% S), 185 (96% S), 186 (99% S), 188 (96% S), 193 (93% S), 198 (94% S), 198 (86% S), 200 (85% S), 200 (98% S), 203 (99% S), 213 (92% S), 215 (91% S), 224 (95% S), 226 (95% S), 238 (84% S), 241 (90% S), 246 (81% S), 247 (86% S), 248 (87% S), 251 (89% S), 261 (85% S), 275 (85% S), 276 (93% S), 281 (88% S), 289 (88% S), 291 (86% S), 292 (85% S), 293 (84% S), 303 (79% S), 319 (80% S). In a polar crystal these are the transverse frequencies.", "Each element's frequency in cm⁻¹, if one of its atoms moved in every primitive cell, all in step, with the other atoms held, as a root mean square over sites and directions: Sb 116 and S 215. That leaves out the forces between an atom and its own copies, the nearest 3.9 Å away, so an atom that moved alone could be far faster. The root mean square of all the frequencies at Γ, with the three acoustic ones as zero, is 182 cm⁻¹."]}, "run_times": {"this_calculation": ["VASP, vdW-DF3-opt2 forces in one displaced cell for Γ phonons, 40 runs (20 atoms): from 3.9 min (48 k-points) to 39 min (216 k-points) on 16 vCPUs, summing to 9.7 h."]}}